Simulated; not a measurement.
{"material": "amorphous SiO₂/largely crystalline HfO₂ with an oxide layer of 75% Sc and 25% Bi", "family": "dipole layers between amorphous silica and largely crystalline hafnia", "design": {"dopant": "Bi", "codopant": "Sc", "share": 75}, "added_cations_1e14_per_cm2": {"Bi": 1.81, "Sc": 5.44}, "method": "Learned potentials made this structure. NEP89 quenched the two films, and PET-MAD relaxed them, and then, with every mass set to 25 u, melted the middle of the stack at 5000 K, held it at 3200 K for 4.5 ps, cooled it to 1400 K in 9 ps and then to 100 K, and relaxed it. r²SCAN at 500 eV (PAW, Γ point, dipole correction) then relaxed it for up to 12 steps, towards 0.12 eV/Å. Atoms tagged 0 stayed where the potentials put them, and those tagged 2 moved as one body. The undoped stacks' and crystalline oxides' values were calculated beforehand in the DFT code, with the same PAW files. A threshold shift is the vacuum step of a blank, which is the same stack with a layer of HfO₂, less this stack's.", "check_against_measurements": "This method missed its check: for six elements, differences between mean shifts were 0.32 V off, where 0.25 was allowed and predicting no change gives 0.44. That supports a large change's direction, and not its size. The other quantities are unchecked. No measured shift was compared for Bi. Measured with Sc alone, in other stacks: −0.05 V for a whole film of its oxide, with fixed charge taken out (Adachi et al., ECS Transactions 11(4), 157, 2007).", "limits": "There is no silicon channel, gate metal or fixed charge, and the layer was put at the interface by hand. The potentials have no explicit long-range electrostatics. PET-MAD's energies favour large dipoles more than r²SCAN's do, so it probably exaggerates differences between layers. The slab's free faces can set its gap. The melt's height is fixed by an assumed volume for each oxide, which the added thickness mostly repeats.", "note": "This is one small glass. Its step scatters from glass to glass by 0.6 to 1.2 V, depending on the layer, so only the mean of many is a prediction. A state's shares are as the DFT code divides it among the atoms, and another division would give other shares.", "zero_of_the_shifts": "The blank only adds HfO₂ to HfO₂, which should shift nothing, yet its vacuum step lies 0.26 ± 0.05 V from that of the stack with no layer, for an unknown cause. So the zero of these shifts is unsure by about that much, and those from the blank were mostly more negative than the measured ones.", "threshold_shift_of_all_cells_V": {"mean": -0.292, "standard_error": 0.066, "cells": 126, "mean_from_the_stack_with_no_layer": -0.022}, "r2SCAN": {"vacuum_step_hafnia_less_silica_eV": -1.912, "slab_gap_eV": 3.965, "highest_filled_state_shares": {"O": 0.88, "Si": 0.02, "Hf": 0.01, "Bi": 0.08, "Sc": 0.01}, "lowest_empty_state_shares": {"O": 0.43, "Si": 0.02, "Hf": 0.05, "Bi": 0.43, "Sc": 0.07}, "threshold_shift_V": 0.083, "largest_force_left_eV_per_angstrom": 0.116, "dopants": {"Bi": {"effective_coordination_number": 3.54, "oxygen_bond_angstrom": 2.204, "share_of_its_oxygens_on_Si": 0.5, "share_of_its_oxygens_on_Hf": 0.5}, "Sc": {"effective_coordination_number": 5.41, "oxygen_bond_angstrom": 2.1, "share_of_its_oxygens_on_Si": 0.36, "share_of_its_oxygens_on_Hf": 0.68}}, "Si_O_Si_bridges": 43, "oxygens_on_one_Si": 10, "O_O_bonds": 0}, "structure_from_the_learned_potentials": {"cell_angstrom": [10.5, 10.5, 29.0], "elements": "O O Si O O Si O O O O Si Si O Si O O Si Si Si O Si O O O Si Si O O O O Si Si O O O O Si O O O O O Si O Si Si O Si O O O O Si O O O O O O O O Si O Si Si Si O O Si O O O O O Hf O O O O O O Hf Hf Hf Hf O Hf Hf O O O O O O O Hf O Hf O O O O O O Hf O Hf Hf O O Hf O Hf O O O O O Hf Hf Hf O O Hf O O O Hf O O O Hf Hf O O Hf O O O O Hf Hf O O O Bi Bi O O O O O Sc O O O O Sc Sc Sc O Sc Sc O", "tags": "10011100110111100111001010010100011010000001010000110001011001111111010121122121211112211111222221211221122211222122111111112222111221221211222211111111111111111111", "positions_angstrom": [[0.642, 8.989, 10.569], [4.109, 6.675, 7.476], [1.584, 4.051, 8.0], [9.009, 9.6, 12.055], [7.589, 5.992, 10.948], [1.162, 4.687, 11.131], [2.352, 7.379, 5.723], [8.678, 5.124, 7.617], [2.295, 5.764, 11.716], [8.828, 3.324, 9.684], [1.629, 8.667, 6.444], [8.878, 5.475, 11.839], [0.592, 8.738, 13.19], [1.72, 9.346, 9.425], [6.506, 10.156, 12.463], [1.655, 8.47, 8.07], [7.398, 9.168, 8.533], [0.115, 9.685, 11.953], [7.755, 10.359, 11.437], [7.262, 9.711, 16.69], [3.836, 0.393, 6.301], [2.869, 3.189, 7.532], [5.007, 0.144, 14.442], [0.127, 3.354, 7.835], [6.172, 0.871, 13.561], [7.943, 5.652, 6.253], [7.91, 9.407, 5.433], [9.14, 6.275, 13.21], [6.96, 10.434, 7.612], [3.315, 9.387, 9.864], [5.672, 6.67, 7.896], [6.789, 10.482, 5.992], [5.194, 10.15, 5.751], [1.704, 0.485, 9.149], [3.67, 5.11, 13.879], [5.534, 3.272, 6.658], [0.809, 9.222, 14.738], [0.074, 8.82, 5.956], [6.182, 8.06, 8.592], [6.534, 6.389, 6.565], [7.602, 4.289, 5.38], [2.514, 9.981, 6.05], [3.943, 3.288, 6.302], [3.892, 1.313, 10.677], [9.007, 8.393, 6.158], [3.985, 2.143, 12.098], [3.984, 0.674, 7.907], [2.973, 6.073, 6.47], [8.116, 2.613, 7.283], [3.692, 1.853, 5.548], [0.94, 3.61, 12.354], [1.662, 4.243, 9.642], [9.042, 3.619, 8.131], [3.614, 4.779, 5.648], [7.008, 1.477, 5.347], [5.011, 5.798, 11.493], [8.846, 6.849, 5.606], [0.553, 0.689, 12.242], [10.259, 5.521, 10.964], [8.65, 8.45, 7.757], [5.913, 5.393, 8.864], [3.348, 0.49, 9.402], [7.94, 1.452, 11.28], [7.9, 3.021, 10.972], [3.706, 5.119, 12.262], [6.193, 5.242, 10.491], [9.816, 9.354, 15.509], [6.427, 3.633, 10.648], [7.038, 2.917, 6.117], [7.558, 9.69, 10.007], [1.665, 5.462, 7.222], [3.021, 1.778, 13.371], [0.532, 5.999, 23.646], [1.764, 5.531, 16.544], [2.707, 4.246, 19.6], [8.172, 7.741, 21.638], [5.452, 0.745, 21.833], [4.706, 2.648, 16.048], [8.217, 2.489, 23.592], [4.089, 9.619, 19.917], [0.527, 2.5, 23.651], [5.528, 9.565, 17.894], [2.761, 7.851, 19.598], [0.234, 6.102, 17.821], [5.396, 5.887, 18.313], [0.525, 9.502, 23.653], [6.924, 4.24, 23.219], [8.015, 7.659, 19.5], [1.576, 9.552, 19.855], [3.96, 4.254, 18.041], [6.918, 7.839, 14.653], [6.837, 9.307, 19.465], [8.172, 4.238, 21.634], [8.217, 9.486, 23.598], [5.452, 4.245, 21.829], [1.674, 7.751, 23.224], [0.202, 0.747, 21.835], [2.748, 0.708, 19.406], [2.922, 7.756, 21.637], [4.122, 2.411, 19.897], [1.561, 7.925, 17.894], [8.172, 0.737, 21.639], [5.452, 7.748, 21.831], [8.895, 2.475, 19.994], [5.174, 2.527, 17.989], [0.2, 7.75, 21.837], [4.336, 2.496, 22.118], [6.923, 7.741, 23.222], [9.352, 9.506, 19.982], [6.886, 7.265, 17.614], [1.672, 0.75, 23.227], [8.222, 5.985, 23.592], [9.588, 2.494, 22.121], [6.51, 1.096, 18.429], [5.776, 2.493, 23.646], [2.968, 9.502, 23.597], [1.615, 7.877, 15.187], [1.601, 2.656, 19.122], [8.305, 4.333, 19.425], [8.159, 7.914, 16.138], [0.502, 2.309, 17.248], [2.062, 2.703, 15.973], [4.377, 8.891, 16.115], [8.13, 0.616, 19.49], [2.923, 4.248, 21.633], [2.973, 6.0, 23.588], [2.97, 2.503, 23.595], [9.59, 5.994, 22.12], [1.45, 0.546, 17.755], [9.381, 0.798, 17.86], [1.619, 5.908, 19.4], [9.586, 9.497, 22.124], [6.921, 0.74, 23.224], [10.094, 1.963, 15.46], [5.779, 5.994, 23.643], [4.34, 5.997, 22.115], [9.446, 6.008, 19.882], [0.202, 4.245, 21.835], [4.129, 5.942, 20.016], [9.423, 7.839, 17.998], [1.677, 4.248, 23.222], [4.335, 9.497, 22.122], [5.774, 9.493, 23.65], [2.923, 0.754, 21.64], [8.522, 3.899, 12.185], [5.052, 8.463, 14.15], [0.456, 6.038, 14.301], [5.493, 2.058, 12.711], [9.671, 6.424, 15.945], [4.564, 5.999, 16.375], [6.912, 5.97, 19.763], [6.624, 3.983, 18.254], [0.99, 2.006, 13.589], [9.882, 4.184, 17.961], [4.084, 0.644, 17.719], [7.442, 1.242, 14.43], [1.683, 0.054, 14.896], [3.064, 7.349, 16.549], [0.227, 9.524, 18.365], [8.641, 0.619, 15.831], [3.71, 3.637, 11.624], [3.494, 4.354, 15.787], [3.384, 1.072, 15.532], [4.301, 7.745, 18.292]]}, "structure_after_r2SCAN": {"cell_angstrom": [10.5, 10.5, 29.0], "elements": "O O Si O O Si O O O O Si Si O Si O O Si Si Si O Si O O O Si Si O O O O Si Si O O O O Si O O O O O Si O Si Si O Si O O O O Si O O O O O O O O Si O Si Si Si O O Si O O O O O Hf O O O O O O Hf Hf Hf Hf O Hf Hf O O O O O O O Hf O Hf O O O O O O Hf O Hf Hf O O Hf O Hf O O O O O Hf Hf Hf O O Hf O O O Hf O O O Hf Hf O O Hf O O O O Hf Hf O O O Bi Bi O O O O O Sc O O O O Sc Sc Sc O Sc Sc O", "tags": "10011100110111100111001010010100011010000001010000110001011001111111010121122121211112211111222221211221122211222122111111112222111221221211222211111111111111111111", "positions_angstrom": [[0.45, 9.084, 10.342], [4.109, 6.675, 7.476], [1.584, 4.051, 8.0], [9.072, 9.699, 12.132], [7.656, 6.053, 10.928], [1.201, 4.696, 11.044], [2.352, 7.379, 5.723], [8.678, 5.124, 7.617], [2.344, 5.805, 11.54], [8.859, 3.352, 9.684], [1.629, 8.667, 6.444], [8.966, 5.533, 11.791], [0.808, 8.666, 12.834], [1.664, 9.424, 9.358], [6.553, 10.178, 12.347], [1.655, 8.47, 8.07], [7.398, 9.168, 8.533], [0.158, 9.725, 11.802], [7.849, 10.403, 11.394], [7.639, 9.371, 16.269], [3.836, 0.393, 6.301], [2.869, 3.189, 7.532], [5.072, 0.052, 14.238], [0.127, 3.354, 7.835], [6.232, 0.891, 13.483], [7.943, 5.652, 6.253], [7.91, 9.407, 5.433], [9.371, 6.342, 13.118], [6.96, 10.434, 7.612], [3.226, 9.442, 9.914], [5.672, 6.67, 7.896], [6.789, 10.482, 5.992], [5.194, 10.15, 5.751], [1.706, 0.561, 9.084], [3.702, 5.226, 13.692], [5.534, 3.272, 6.658], [1.11, 9.036, 14.382], [0.074, 8.82, 5.956], [6.182, 8.06, 8.592], [6.534, 6.389, 6.565], [7.602, 4.289, 5.38], [2.514, 9.981, 6.05], [3.943, 3.288, 6.302], [4.011, 1.36, 10.575], [9.007, 8.393, 6.158], [4.121, 2.2, 11.974], [3.984, 0.674, 7.907], [2.973, 6.073, 6.47], [8.116, 2.613, 7.283], [3.692, 1.853, 5.548], [1.028, 3.686, 12.324], [1.723, 4.176, 9.618], [9.042, 3.619, 8.131], [3.614, 4.779, 5.648], [7.008, 1.477, 5.347], [5.078, 5.912, 11.412], [8.846, 6.849, 5.606], [0.659, 0.709, 12.064], [10.302, 5.509, 10.844], [8.65, 8.45, 7.757], [5.913, 5.393, 8.864], [3.337, 0.521, 9.383], [8.003, 1.494, 11.252], [7.956, 3.072, 10.984], [3.765, 5.188, 12.089], [6.271, 5.295, 10.462], [10.14, 9.094, 15.176], [6.491, 3.696, 10.669], [7.038, 2.917, 6.117], [7.685, 9.68, 9.993], [1.665, 5.462, 7.222], [3.161, 1.827, 13.22], [0.955, 5.722, 23.175], [2.145, 5.322, 16.166], [3.089, 3.985, 19.155], [8.596, 7.463, 21.166], [5.875, 0.468, 21.361], [4.955, 2.414, 15.661], [8.64, 2.211, 23.121], [4.505, 9.352, 19.452], [0.95, 2.222, 23.18], [5.886, 9.291, 17.427], [3.167, 7.574, 19.132], [0.599, 5.896, 17.448], [5.809, 5.593, 17.86], [0.948, 9.225, 23.181], [7.348, 3.962, 22.748], [8.412, 7.388, 19.023], [1.983, 9.286, 19.394], [4.33, 3.977, 17.611], [7.227, 7.724, 14.144], [7.229, 9.017, 18.985], [8.596, 3.96, 21.163], [8.64, 9.208, 23.126], [5.875, 3.968, 21.358], [2.098, 7.473, 22.752], [0.625, 0.47, 21.364], [3.138, 0.444, 18.97], [3.345, 7.479, 21.165], [4.543, 2.14, 19.443], [1.963, 7.66, 17.447], [8.595, 0.46, 21.168], [5.875, 7.471, 21.36], [9.282, 2.191, 19.516], [5.566, 2.259, 17.549], [0.623, 7.472, 21.365], [4.76, 2.218, 21.647], [7.346, 7.463, 22.751], [9.754, 9.241, 19.529], [7.338, 6.89, 17.131], [2.096, 0.472, 22.755], [8.645, 5.707, 23.121], [10.011, 2.217, 21.65], [6.922, 0.819, 17.912], [6.199, 2.216, 23.175], [3.391, 9.224, 23.126], [1.979, 7.716, 14.765], [1.974, 2.37, 18.763], [8.689, 4.06, 18.975], [8.507, 7.586, 15.607], [0.75, 2.072, 16.941], [2.254, 2.55, 15.676], [4.824, 8.557, 15.691], [8.495, 0.315, 19.045], [3.346, 3.971, 21.162], [3.396, 5.723, 23.116], [3.393, 2.226, 23.124], [10.013, 5.717, 21.649], [1.865, 0.315, 17.291], [9.763, 0.495, 17.447], [2.029, 5.658, 18.999], [10.009, 9.22, 21.652], [7.344, 0.463, 22.752], [10.314, 1.755, 15.152], [6.202, 5.716, 23.172], [4.763, 5.719, 21.644], [9.86, 5.745, 19.406], [0.625, 3.967, 21.364], [4.544, 5.652, 19.563], [9.826, 7.619, 17.557], [2.1, 3.97, 22.75], [4.758, 9.22, 21.651], [6.198, 9.216, 23.179], [3.346, 0.477, 21.169], [8.591, 3.966, 12.178], [5.374, 8.393, 13.645], [0.831, 5.837, 13.983], [5.618, 2.104, 12.62], [10.021, 6.08, 15.648], [4.977, 5.692, 15.974], [7.325, 5.695, 19.334], [7.015, 3.701, 17.809], [1.15, 1.946, 13.475], [10.284, 3.912, 17.569], [4.457, 0.38, 17.295], [7.534, 1.18, 14.333], [1.905, -0.095, 14.546], [3.478, 7.068, 16.066], [0.624, 9.263, 17.895], [8.896, 0.348, 15.484], [3.838, 3.698, 11.494], [3.774, 4.112, 15.456], [3.514, 0.879, 15.345], [4.708, 7.457, 17.849]]}, "run_times": ["melt and quench of 2 cells with the learned potential PET-MAD, 64 runs (164 atoms): 3,296 to 5,388 s each on 4 vCPUs (AMD EPYC).", "r²SCAN relaxation, 126 runs (164 atoms): 92 to 1,962 s each on 16 vCPUs (AMD EPYC, Intel Xeon).", "HSE06 single point, 4 runs (164 atoms): 405 to 858 s each on 16 vCPUs (AMD EPYC, Intel Xeon)."]}